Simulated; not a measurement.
{"property": "core-level binding energies and their shifts (XPS)", "surface": "bare NiAl(110)", "species": "HBr (hydrogen bromide), after a reaction on the surface. It is split into Br (bonded to the surface's Al and Ni) and H (bonded to the surface's Ni). Within the adsorbate 1 Br–H bond opened.", "structure_from": "r²SCAN+rVV10 in our DFT code relaxed it, after a search with a learned potential. That search was for the whole adsorbate and met this product on the way, so other products may lie lower, and the barrier to it wasn't calculated. In that functional it lies at -1.84 eV from the clean slab and the free adsorbate.", "series": ["Core levels of the products of the adsorption of the hydrides of Ge, As, Se and Br on bare NiAl(110), changing the element", "Core levels of the products of the adsorption of the hydrogen halides on bare NiAl(110), changing the halogen", "Core levels of the products of the adsorption of HBr on bare silicides and aluminides, changing the compound"], "slab": "The slab was cut from the bulk crystal, with 4 atomic layers. The lowest 2 are held at the bulk's places. Here its cell has 32 Ni, 32 Al, Br and H in all, on 0.92 nm², which makes 1.08 of the added species per nm².", "definition": "A binding energy is the energy that takes one electron out of that atom's core shell, with the other electrons relaxed and the nuclei held, as in the main line of an X-ray photoelectron spectrum (XPS). It counts from the Fermi level. For a shift from a gas, the clean face's work function is added. A shift is this line less the other, so that a positive one is a higher binding energy. Its initial-state part is the change in the depth of the shell's Kohn–Sham level without a hole, and its final-state part is the rest, which is negative where the hole is better screened. Satellites, multiplets and vibrations are left out.", "method": "Plane-wave PAW DFT in VASP 6.6.1, in r²SCAN, RPBE and PBEsol, all on that one structure, with a cutoff of 450 eV, real-space projectors, Gaussian smearing of 0.15 eV, a Γ-centred 3×3 mesh, and the Coulomb kernel cut off across the vacuum. The PAW files are Ni, Al_GW, Br_GW and H. Each energy is the difference of two self-consistent total energies, with and without the hole (ΔSCF). The hole is spherical and has no spin, and the rest of the core is frozen. The runs have no spin. The electron goes to the Fermi level. Our own classical correction, for a charge and its mirror image with the calculated dipole, takes out the repulsion of the hole's periodic images. Charges are Bader's, from critic2, and count the hole's own. They're only a rough guide to a shift, since a hole makes its atom's basin swell, and the border between two atoms of one element moves easily. So a species' gain of Bader electrons overstates what the hole draws from the slab, most of all where its atom is bonded to the surface. A bond here is a distance within about 0.4 Å of the sum of two covalent radii.", "scale": "The calculation gives only differences, so each functional is made to match one measured line of each element, which no shift depends on: Br 3d5/2 at 77.36 eV in HBr gas (as given by Beach, 1985); Ni 2p3/2 at 852.8 eV from the Fermi level in NiAl (as given by Hsu et al., 1988); Al 2p3/2 at 72.7 eV from the Fermi level in aluminium (as given by Preobrajenski et al., 2021).", "known_errors": "Our lab check was on faces of metals, clean and with atoms or small molecules. r²SCAN missed 19 measured shifts of the substrate's own top atoms by 0.07 eV on average, or 20% of their mean size (RPBE by 0.06 eV and PBEsol by 0.06 eV), and by 0.1 at most, and had the right sign in 15 of the 15 of 0.2 eV or more. It missed 34 binding energies by 0.20 eV on average, or 0.05% (RPBE by 0.26 eV and PBEsol by 0.27 eV), and by 0.7 at most. In a change of those from one species or surface to another it missed by 0.29 eV, or 23% of the changes' mean size. That met our own marks. It had no case like this one, with such a species on this sort of substrate, so these values' errors may be larger. The scale of Al is set in a metallic crystal, and carries over to other materials less well. On such scales r²SCAN's binding energies of gases were off from measurements by -0.1 to +0.1 eV for Sn, -1.2 to -0.3 eV for Ti, -1.1 to -0.3 eV for Cr, +0.3 to +0.4 eV for Fe and +0.2 to +0.9 eV for Co (at most 0.3%), and no other element was tested. A distance between such a line and another element's has that error too, and shifts between like compounds should be surer. On the molecules by which we chose the PAW files, r²SCAN's shifts differed on average from those of all-electron PySCF, whose whole core relaxes, by 0.08 eV for Br (3%; 4 molecules; 0.01 eV in the final-state part alone), 0.08 eV for Ni (8%; 3 molecules; 0.23 eV in the final-state part alone) and 0.15 eV for Al (6%; 6 molecules; 0.09 eV in the final-state part alone). In tests on Al, Cu or Ru, a line moved by 0.02 eV on average and 0.07 at most with the holes twice as far apart, at the same coverage (6 holes, in PBEsol); by 0.01 eV on average and 0.02 at most with a finer k-mesh (6 holes, in PBEsol); by 0.04 eV on average and 0.14 at most with a cutoff of 600 eV and exact projectors (6 holes, in r²SCAN). At the top of a tall species the holes' distance moved one by 0.11 eV. No thicker slab of a metal was tested. No shift of a surface species from a free molecule was checked against measurements, and such a one also has the error of the face's vacuum level. The lines are for this coverage, and include the field of the species in the other cells. In three PBEsol tests outside metals, a quarter of the coverage moved a line by 0.14 to 0.37 eV, or 14 to 27% of the species' change to the vacuum level. A line also depends on its structure: bonds 0.02 Å shorter moved one molecule's Hf 4f by 0.22 eV.", "substrate": {"about": "Its own lines are of a hole in a supercell of 128 atoms of the bulk crystal, at the slab's calculated lattice. The scales' crystals have lattices of their own, so even a pure metal's line can differ a little from the one that sets its scale.", "binding_energy_eV": {"Ni 2p3/2": {"r²SCAN": 852.87, "RPBE": 852.87, "PBEsol": 852.87}, "Al 2p3/2": {"r²SCAN": 72.42, "RPBE": 72.48, "PBEsol": 72.46}}, "clean_face's_work_function_eV": {"r²SCAN": 4.83, "RPBE": 4.62, "PBEsol": 4.81}, "work_function_with_the_species_in_r²SCAN_eV": 4.66}, "lines": [{"line": "Br 3d5/2", "atom": "Br1", "which_is": "Br, bonded to Al and 2 Ni of the surface", "atoms_like_it_with_itself": 1, "bond_lengths_ang": {"surface Al": [2.53], "surface Ni": [2.55, 2.55]}, "height_over_the_clean_face's_outermost_heavy_atom_ang": 1.9, "binding_energy_eV": {"r²SCAN": 69.23, "RPBE": 69.3, "PBEsol": 69.3}, "shifts": [{"from": "free HBr's Br bonded to H", "eV": {"r²SCAN": -3.31, "RPBE": -3.45, "PBEsol": -3.25}, "initial-state_part_in_r²SCAN_eV": 0.76, "final-state_part_in_r²SCAN_eV": -4.07}], "in_r²SCAN": {"bader_charge_without_and_with_the_hole_e": [-0.61, -0.09], "species'_gain_of_bader_electrons_with_the_hole": 0.49, "correction_for_the_hole's_images_already_included_eV": -0.01}}, {"line": "Ni 2p3/2", "atom": "Ni2", "which_is": "surface Ni bonded to 6 Al and 4 Ni, and to Br of the species", "atoms_like_it_with_itself": 2, "bond_lengths_ang": {"Al": [2.4, 2.42, 2.43, 2.52, 2.54, 2.58], "Ni": [2.8, 2.8, 2.86, 2.89], "species Br": [2.55]}, "height_over_the_clean_face's_outermost_heavy_atom_ang": -0.2, "binding_energy_eV": {"r²SCAN": 852.51, "RPBE": 852.52, "PBEsol": 852.52}, "shifts": [{"from": "the substrate's own line", "eV": {"r²SCAN": -0.36, "RPBE": -0.36, "PBEsol": -0.35}, "initial-state_part_in_r²SCAN_eV": -0.32, "final-state_part_in_r²SCAN_eV": -0.04}], "in_r²SCAN": {"bader_charge_without_and_with_the_hole_e": [-1.43, -0.64], "correction_for_the_hole's_images_already_included_eV": 0.0}}, {"line": "Al 2p3/2", "atom": "Al3", "which_is": "surface Al bonded to 6 Ni and 4 Al, and to Br of the species", "atoms_like_it_with_itself": 1, "bond_lengths_ang": {"Ni": [2.41, 2.45, 2.51, 2.51, 2.58, 2.6], "Al": [2.82, 2.9, 2.9, 2.98], "species Br": [2.53]}, "height_over_the_clean_face's_outermost_heavy_atom_ang": 0.0, "binding_energy_eV": {"r²SCAN": 72.83, "RPBE": 72.86, "PBEsol": 72.86}, "shifts": [{"from": "the substrate's own line", "eV": {"r²SCAN": 0.4, "RPBE": 0.38, "PBEsol": 0.4}, "initial-state_part_in_r²SCAN_eV": 0.56, "final-state_part_in_r²SCAN_eV": -0.16}], "in_r²SCAN": {"bader_charge_without_and_with_the_hole_e": [1.67, 0.17], "correction_for_the_hole's_images_already_included_eV": 0.0}}, {"line": "Ni 2p3/2", "atom": "Ni4", "which_is": "surface Ni bonded to H, 6 Al and 4 Ni", "atoms_like_it_with_itself": 2, "bond_lengths_ang": {"H": [1.68], "Al": [2.4, 2.45, 2.45, 2.46, 2.5, 2.52], "Ni": [2.69, 2.8, 2.82, 2.93]}, "height_over_the_clean_face's_outermost_heavy_atom_ang": -0.2, "binding_energy_eV": {"r²SCAN": 852.77, "RPBE": 852.77, "PBEsol": 852.76}, "shifts": [{"from": "the substrate's own line", "eV": {"r²SCAN": -0.1, "RPBE": -0.11, "PBEsol": -0.11}, "initial-state_part_in_r²SCAN_eV": -0.11, "final-state_part_in_r²SCAN_eV": 0.01}], "in_r²SCAN": {"bader_charge_without_and_with_the_hole_e": [-1.46, -0.69], "correction_for_the_hole's_images_already_included_eV": 0.0}}], "agreement_of_the_functionals": {"shifts_whose_sign_they_agree_on": 4, "shifts_whose_sign_they_disagree_on": 0, "their_mean_span": "0.06 eV, or 6% of the shifts' mean size"}, "clean_face's_top_atoms'_binding_energies_in_r²SCAN_eV": ["Al bonded to 6 Ni and 4 Al, 0.0 Å deep: 72.25", "Ni bonded to 6 Al and 4 Ni, 0.2 Å deep: 852.50", "Al bonded to 8 Ni and 6 Al, 2.1 Å deep: 72.27", "Ni bonded to 8 Al and 6 Ni, 2.1 Å deep: 852.83"], "structure": {"about": "In Å, with z along the outward normal. The atoms with lines are numbered, and the rest of the species and the slab's nearest atoms follow.", "cell_ang": [[11.43, 0.0, 0.0], [-5.715, 8.082, 0.0], [0.0, 0.0, 19.0]], "atoms": ["Br1 0.00 0.00 0.00", "Ni2 -1.43 -0.49 -2.05", "Al3 0.00 1.65 -1.92", "Ni4 -1.51 -4.53 -2.06", "H -2.86 -4.81 -1.09", "Al -2.86 -4.53 -4.05", "Al -2.86 -0.48 -3.98", "Ni -1.45 3.56 -2.10", "Al -0.01 -0.48 -4.00", "Al -2.88 -2.44 -1.93", "Al -0.01 -4.54 -3.99", "Ni 1.52 3.56 -2.07", "Al -0.01 -2.59 -1.96", "Al -2.82 -6.61 -1.96", "Ni -1.43 1.53 -3.99", "Ni 1.42 1.53 -3.98", "Al 0.00 -6.54 -1.90", "Al -2.90 1.55 -1.92", "Ni 1.42 -0.52 -2.05", "Ni -1.44 -2.50 -4.00", "Ni -1.43 -6.55 -4.02", "Al 0.00 3.56 -3.99", "Ni -4.32 -0.48 -2.09", "Ni 1.42 -4.53 -2.09"]}, "run_times": ["the ground state of a slab in VASP, in PBEsol and then RPBE and then r²SCAN (66 atoms): 815 s on 16 vCPUs (Intel Xeon).", "a core hole of a slab in VASP, in PBEsol and then RPBE and then r²SCAN, 4 runs (66 atoms): 592 to 1,089 s each on 16 vCPUs (AMD EPYC)."]}